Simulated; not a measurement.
{"formula": "Y2Mo4O15", "space_group": "P2_1/c", "property": "spin–orbit splittings at the band edges", "method": {"name": "r²SCAN with spin–orbit coupling", "program": "dft", "known_error": "In our tests on 11 semiconductors with no atom heavier than tellurium, r²SCAN's split-off energies were typically 5% under the measured ones (in Carrier and Wei, arXiv:cond-mat/0403409), while its gaps are usually too narrow, and its spin splittings have had only one test against measurement (Sakano et al., arXiv:1205.3005)."}, "notes": ["The bands, and so the gap, were made self-consistent with spin–orbit coupling, with no atom moved.", "The crystal has an inversion, which with time reversal keeps every level twofold, so no band's spins are split.", "Coordinates of k are in the reciprocal axes of the conventional cell.", "The remaining notes are on the crystal's structure and ground state.", "In a wide-gap oxide of Ti, V, Nb, Ta, Mo or W, the gap in r²SCAN is typically 0 to 15% below the measured edge of absorption, by our tests."], "structure": {"cell": {"a": 6.819, "b": 9.604, "c": 10.588, "beta": 105.27}, "sites": [["Y", "4e", 0.2891, 0.023, 0.7246], ["Mo", "4e", 0.1197, 0.0962, 0.1551], ["Mo", "4e", 0.4196, 0.7434, 0.9893], ["O", "2a", 0, 0, 0], ["O", "4e", 0.0523, 0.0292, 0.2913], ["O", "4e", 0.1107, 0.2227, 0.6461], ["O", "4e", 0.2558, 0.6352, 0.3843], ["O", "4e", 0.2815, 0.6528, 0.0821], ["O", "4e", 0.3768, 0.0567, 0.1812], ["O", "4e", 0.3801, 0.168, 0.9006], ["O", "4e", 0.4791, 0.1267, 0.604]], "relaxed_in": "r²SCAN", "starting_structure": "a measured one from the Crystallography Open Database"}, "values": {"r²SCAN_gap_without_the_coupling_eV": 3.76, "r²SCAN_gap_with_the_coupling_eV": 3.76, "valence_top_at": "zone-boundary point k = (0.5, 0, 0)", "conduction_bottom_at": "Γ", "valence_spin_splitting_meV": 0, "valence_spin_splitting_coefficient_α_eV_Å": 0, "conduction_spin_splitting_meV": 0, "conduction_spin_splitting_coefficient_α_eV_Å": 0}, "measured": ["Measured: band gap 3.5 eV (monoclinic, powder, UV-vis diffuse reflectance)."], "ground_state": {"method": "r²SCAN", "program": "dft", "energy_above_hull_meV_per_atom": 0, "magnetic_order": "none"}, "notes_on_the_results": {"notes": ["Without the coupling, neither edge is a threefold level that lies clear of the other bands, so no split-off energy is given."]}, "run_times": {"this_property": ["r²SCAN+SOC single point with band energies (42 atoms, 20 k-points, with a search for the band edges): 91 min on 16 vCPUs (AMD EPYC)."]}}